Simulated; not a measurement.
{"material": "amorphous Ge₃₃Sb₂₆Te₃₀S₁₁", "nominal_atomic_percent": {"Ge": 33.0, "S": 11.0, "Sb": 26.0, "Te": 30.0}, "how_its_cells_were_made": "A learned potential (a NEP) cooled 6 melts of about 100 atoms (starting temperature 1200 K) at 0.7 K/ps, under 0.3 GPa, and another, PET-MAD, annealed them. VASP, in r²SCAN+rVV10 without spin, then relaxed each glass's atoms and volume at 0 K. The melts were cooled under a load, which was chosen to bring six trial glasses near their measured densities. So fast a quench leaves more disorder than a real glass has, and the composition may really crystallise or unmix.", "cell": "Number 5 of 6. One cell's values scatter about the glass's.", "atoms_in_the_cell": {"Ge": 33, "S": 11, "Sb": 26, "Te": 30}, "structure": {"method": "A learned potential's quench, last relaxed in r²SCAN+rVV10 by our DFT code.", "cubic_cell_side_angstrom": 14.456, "positions_angstrom": {"Ge": [[11.74, 1.72, 3.75], [8.03, 8.77, 7.53], [6.15, 9.45, 4.76], [11.51, 12.35, 11.27], [4.77, 14.22, 13.68], [13.92, 2.47, 1.13], [12.43, 8.86, 2.35], [5.65, 11.92, 14.05], [0.97, 5.8, 1.72], [12.62, 1.18, 11.13], [9.57, 12.53, 3.71], [9.23, 2.18, 10.08], [13.86, 5.52, 8.59], [0.45, 2.97, 11.11], [3.4, 13.56, 5.37], [2.18, 3.72, 5.32], [13.38, 6.23, 12.88], [10.05, 10.25, 0.15], [14.25, 7.92, 9.22], [12.22, 9.66, 6.13], [1.2, 12.57, 4.18], [2.81, 6.82, 12.23], [11.81, 9.32, 12.98], [4.07, 10.7, 7.86], [2.47, 4.65, 10.98], [0.37, 7.96, 2.81], [7.43, 13.61, 2.76], [2.33, 9.5, 2.9], [8.13, 10.45, 9.41], [0.31, 9.16, 6.19], [5.15, 0.91, 5.57], [1.27, 4.11, 7.77], [8.66, 9.31, 5.17]], "S": [[1.39, 9.08, 8.17], [8.55, 6.68, 8.12], [12.38, 7.8, 0.28], [11.04, 14.44, 12.33], [13.35, 4.71, 10.68], [2.89, 5.31, 8.87], [1.98, 10.38, 5.03], [9.35, 11.38, 5.66], [0.79, 2.22, 8.95], [0.95, 5.46, 13.96], [11.35, 2.11, 9.38]], "Sb": [[3.76, 10.08, 13.6], [4.89, 8.5, 2.56], [6.93, 1.37, 13.52], [8.83, 6.46, 14.2], [8.4, 14.39, 11.35], [11.9, 11.46, 1.71], [6.25, 4.85, 9.82], [10.35, 7.64, 3.73], [7.31, 14.38, 7.02], [5.64, 11.18, 10.1], [9.65, 2.77, 2.3], [8.56, 8.61, 1.66], [10.89, 5.2, 1.43], [8.79, 14.19, 0.53], [10.56, 6.8, 9.53], [8.27, 11.86, 13.36], [6.89, 4.76, 0.98], [6.07, 13.93, 9.61], [3.51, 0.03, 1.68], [6.14, 8.3, 13.0], [4.43, 6.23, 4.37], [7.21, 5.99, 3.57], [13.27, 2.14, 6.05], [2.64, 14.28, 11.98], [3.65, 0.93, 9.41], [12.07, 14.18, 7.43]], "Te": [[2.54, 13.17, 7.86], [5.51, 8.15, 7.01], [1.92, 2.06, 0.19], [13.68, 13.42, 9.9], [13.36, 11.42, 13.74], [4.61, 6.22, 14.43], [1.16, 1.29, 4.84], [8.74, 4.55, 11.26], [4.54, 3.25, 6.49], [5.06, 7.54, 10.53], [8.93, 8.88, 11.31], [7.85, 2.61, 7.92], [4.7, 3.3, 11.61], [2.44, 11.49, 11.49], [12.04, 9.41, 8.88], [0.74, 6.82, 5.13], [5.51, 11.9, 2.22], [8.42, 3.69, 4.68], [0.52, 8.33, 11.67], [9.77, 12.49, 8.92], [11.72, 5.52, 7.18], [10.03, 0.28, 5.14], [5.88, 1.41, 3.02], [3.2, 4.46, 2.52], [5.59, 11.82, 5.88], [13.18, 12.17, 5.79], [12.99, 0.2, 2.02], [13.73, 4.28, 3.04], [12.12, 3.55, 13.87], [1.68, 11.65, 1.58]]}}, "density": {"method": "The volume that VASP's r²SCAN+rVV10 gave after the learned potential's quench.", "known_error": "It was about 4% under the measured density in 32 chalcogenide glasses and films.", "g_per_cm3": 5.36}, "thermal_conductivity": {"method": "Calculated by the harmonic theory of Allen and Feldman, in r²SCAN+rVV10 without spin, by our plane-wave PAW DFT code. That relaxed the cell's atoms again at its volume, to 0.003 eV/Å, and found its force constants by perturbation theory, at 300 eV and Γ. They were interpolated to 4×4×4 wavevectors. The long-ranged forces of the Born charges are left out in this cell, where the filled and empty levels at that k-point, which may be a defect's, lie within 0.5 eV, and the levels there are smeared by 0.05 eV. A mode's diffusivity sums its couplings to the others by the heat flux, and we gave that sum's delta function a Gaussian's standard deviation of 0.37 meV, which is four spacings of the lower half of the modes. The modes have Bose–Einstein statistics, and the structure is frozen at every temperature. Anharmonicity, the long free paths of sound waves, any electrons' heat and a film's interfaces are left out.", "known_error": "It usually reads low, and it failed its check on changes. For about 35 chalcogenide glasses and films at room temperature, it gave a median of about 0.75 of the measured value, and 0.6 to 1.15 for eight in ten. Most bulk selenides read about 0.7, as did Ge₂Sb₂Te₅, the best-measured film, while one laboratory's films and two Te-rich glasses mostly read high. It followed the changes among bulk Ge–Ga–Se glasses, but among like tellurides it did worse than assuming none. Other temperatures are unchecked, and many such glasses soften or crystallise below 600 K.", "at_300_k_w_per_m_k": 0.164, "along_x_y_and_z_at_300_k_w_per_m_k": [0.177, 0.161, 0.155], "by_temperature_w_per_m_k": {"100 K": 0.153, "150 K": 0.16, "200 K": 0.162, "250 K": 0.164, "300 K": 0.164, "400 K": 0.165, "500 K": 0.165, "600 K": 0.166}}, "run_times": ["r²SCAN+rVV10 relaxation, perturbation theory and Allen–Feldman sums in our DFT code (100 atoms): 910 s on 16 vCPUs (AMD EPYC)."]}